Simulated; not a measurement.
{"formula": "MnCo4Al5", "space_group": "P4/mmm", "property": "Bader charges", "method": {"name": "r²SCAN, with Bader's analysis of the density", "program": "our DFT code", "known_error": "In our tests on over 100 crystals, our DFT code's and VASP's mean charges of an element differed by 0.01 e in the median, and by about 0.3 e at most, in perchlorates, where our DFT code's match a calculation with all the electrons."}, "notes": ["Sites are numbered by element in the order of the structure's list, and are given only where an element's atoms differ by 0.05 e or more.", "A Bader charge is not an oxidation state: in a salt it's usually smaller, and in an alloy it also counts how the atoms share the space.", "Our own script averages the atoms' charges, and gives any maximum of the density on a bond between two like atoms of a non-metal or metalloid to those atoms.", "Electrons between the atoms, as in an electride, count as an atom's unless the density has a maximum there.", "The remaining notes are on the crystal's structure and ground state.", "r²SCAN puts the magnetic metals Cr, Fe and Co too low in energy beside many of their compounds, so one that has been made can seem unstable, most of all where that element is among its competing phases.", "r²SCAN can give a metal moments that are too large, or that the real one lacks, and can choose the wrong order."], "values": {"mean_charges_e": {"Mn": -0.78, "Co": -2.09, "Al": 1.83}, "charges_of_unlike_sites_e": {"Co1": -2.16, "Co2": -2.03, "Al1": 2.02, "Al2": 1.54, "Al3": 2.02}, "mean_basin_volumes_Å3": {"Mn": 16.1, "Co": 18.1, "Al": 5.8}}, "structure": {"cell": {"a": 2.855, "c": 14.416}, "sites": [["Mn", "1a", 0, 0, 0], ["Co", "2g", 0, 0, 0.2081], ["Co", "2g", 0, 0, 0.403], ["Al", "1d", 0.5, 0.5, 0.5], ["Al", "2h", 0.5, 0.5, 0.1136], ["Al", "2h", 0.5, 0.5, 0.306]], "relaxed_in": "r²SCAN", "starting_structure": "a calculated one from the Alexandria database"}, "ground_state": {"method": "r²SCAN", "program": "our DFT code", "energy_above_hull_meV_per_atom": 10, "magnetic_order": "antiferromagnetic"}, "run_times": {"this_property": ["Our DFT code, r²SCAN single point with Bader charges (20 atoms, 392 k-points, spin-polarised): 36 s on 16 vCPUs (AMD EPYC)."]}}